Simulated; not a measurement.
{"formula": "ZnIn2CrCl6", "space_group": "Cm", "property": "magnetic ground state among collinear orders", "method": {"name": "r²SCAN+U+rVV10 (U = 1 eV on Cr)", "program": "dft", "known_error": "On oxides and halides with a U in our tests, it told rightly whether a magnet has a net moment or is an antiferromagnet in 158 of 184, missed measured ordered moments by 0.3 μB on average, and gave an order to 10 of 11 that really have none. Its competing phases and elements may have used any of our builds. Put on one zero, their energies agreed within 0.13 meV per atom in nine of ten, but about one magnetic run in fifty ended in another state."}, "notes": ["The moments are spins alone, and a site's is that within a sphere whose radius is about 0.4 of its atom's shortest bond.", "In our tests on five chlorides and bromides, the gap in r²SCAN with a U was up to 1.5 eV too narrow."], "caution": "Some of these results are doubtful; see the notes after them.", "values": {"magnetic_order": "antiferromagnetic", "kind_of_order_is_decided_in_this_method": true, "net_moment_μB_per_formula_unit": 0.0, "site_moments_μB": {"Cr": [3.4, -3.4]}, "list_of_orders": [{"order": "the ground state's order (spins opposed in none of the Cr–Cr pairs at 6.82 Å and all at 7.37 Å)", "energy_meV_per_magnetic_atom": -0.9}, {"order": "spins opposed in all of the Cr–Cr pairs at 6.82 Å and none at 7.37 Å", "energy_meV_per_magnetic_atom": -0.6}, {"order": "spins opposed in half of the Cr–Cr pairs at 6.82 Å and half at 7.37 Å", "energy_meV_per_magnetic_atom": -0.4}, {"order": "parallel spins", "energy_meV_per_magnetic_atom": 0}]}, "structure": {"cell": {"a": 11.753, "b": 6.917, "c": 8.178, "beta": 127.94}, "sites": [["Zn", "2a", 0, 0, 0], ["In", "2a", 0.2035, 0, 0.6515], ["In", "2a", 0.7519, 0, 0.1602], ["Cr", "2a", 0.4782, 0, 0.3641], ["Cl", "2a", 0.197, 0, 1.0163], ["Cl", "2a", 0.7749, 0, 0.7218], ["Cl", "4b", 0.0437, 0.2609, 0.2131], ["Cl", "4b", 0.4451, 0.248, 0.5265]], "relaxed_in": "r²SCAN+U+rVV10 (U = 1 eV on Cr)", "starting_structure": "a calculated one from the Alexandria database"}, "ground_state": {"method": "r²SCAN+U+rVV10", "program": "dft", "energy_above_hull_meV_per_atom": 38}, "notes_on_the_results": {"notes": ["By their coarse meshes of k-points, the list's energies can be several meV off.", "Spins are parallel out to 6.92 Å, and opposed in all of the Cr–Cr pairs at 7.37 Å and in all at 8.18 Å. The spins form alternating (001) layers, 6.4 Å apart. With its spins parallel, the net moment is 4.00 μB per formula unit, which counts the spin outside the spheres too.", "This is the lowest state found from nine collinear starts. The list's distances and energies, per Cr, are from rougher runs with fewer k-points, on the structure relaxed from parallel spins. With the full k-points, and relaxed only where that promised a gain, this state lies 0.9 meV per Cr below parallel spins. Relaxing this order promised next to no gain, so its structure is the one to which the parallel start relaxed. The list leaves out further states, from +0.7 up.", "The electrons with a U may settle in several states, and this is the lowest that a search found in this cell."]}}